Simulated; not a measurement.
{"formula": "K2MgCl4", "space_group": "I4/mmm", "property": "orbital make-up of the electronic states", "method": {"name": "r²SCAN+rVV10, with Löwdin's projections of the states", "program": "our DFT code", "known_error": "In our tests on 61 crystals, our DFT code and VASP agreed within 0.05 eV on a centre and 1 point on a share nine times in ten, but another choice of orbitals often changes a share by 10 to 60% of itself, and typically moves a centre by 0.1 eV, or by 0.3 for an early metal's d and 0.7 for a metal's p."}, "notes": ["Our DFT code projects the states on free atoms' orbitals, made orthogonal by Löwdin's method, and our own script averages over energy, so counts and shares are approximate.", "A shell's centre is the mean energy of the middle 80% of its filled states, over all its element's atoms, and its marks are the means around their 10% and 90% points. Its count includes its share of the bonds, so a formally empty shell has one too.", "Energies are from the valence-band top, and states are counted down to −17 eV. A shell may have gaps between its marks, so its centre is a mean and needn't be a level. Weight in a distant band can pull a mark far out, and the centre too.", "The shares of the highest filled and the lowest empty state are means over any states that are degenerate with them. Those within 0.3 eV can differ, since a flatter band nearby can outweigh that state.", "The remaining notes are on the crystal's structure and ground state.", "The gap of a halide in r²SCAN+rVV10 is typically 25 to 35% too narrow, by our tests."], "caution": "Some of these results are doubtful; see the notes after them.", "values": {"filled_shells": {"K 3p": {"electrons_per_atom": 6.0, "centre_eV": -11.37, "lower_mark_eV": -11.4, "upper_mark_eV": -11.3}, "Cl 3p": {"electrons_per_atom": 5.8, "centre_eV": -1.2, "lower_mark_eV": -2.8, "upper_mark_eV": -0.3}}, "shares_within_0.3_eV_of_the_valence_band_top_percent": {"Cl 3p": 99, "the rest": 1}, "shares_within_0.3_eV_of_the_conduction_band_bottom_percent": {"Cl 3p": 2, "the rest": 98}, "shares_of_the_highest_filled_state_percent": {"Cl 3p": 100}, "shares_of_the_lowest_empty_state_percent": {"the rest": 100}}, "structure": {"cell": {"a": 4.896, "c": 15.502}, "sites": [["K", "4e", 0, 0, 0.3583], ["Mg", "2a", 0, 0, 0], ["Cl", "4c", 0, 0.5, 0], ["Cl", "4e", 0, 0, 0.1612]], "relaxed_in": "r²SCAN+rVV10", "starting_structure": "a calculated one from the Materials Project"}, "ground_state": {"method": "r²SCAN+rVV10", "program": "our DFT code", "energy_above_hull_meV_per_atom": 14, "magnetic_order": "none"}, "notes_on_the_results": {"notes": ["The highest energy at which K 3p holds most of the states is −11.28 eV, and the next band begins 6.95 eV above that.", "The rest of the states lies in shells that aren't named, such as most elements' outer s, or in no orbital, as between the atoms. At the conduction-band bottom it is so large that the named shells are a poor description. Most metals' empty p shells aren't projected on, so their neighbours' counts and shares take in part of that weight.", "The remaining notes are on the crystal's structure and ground state.", "Only estimates put some other structures of this formula higher, so one may still be lower. They rest partly on a stored DFT result in ABINIT's r²SCAN, shifted by a fit to the scale of our DFT code's r²SCAN+rVV10, and partly on a structure that a learned potential relaxed, and DFT didn't."]}, "run_times": {"this_property": ["Our DFT code, r²SCAN+rVV10 single point with density of states (7 atoms, 6×6×6 k-mesh, 12×12×12 k-mesh for the density of states): 8 s on 16 vCPUs (AMD EPYC)."]}}